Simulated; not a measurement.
{"fragment": "Ru(cyclo[CCHCHCHCH])", "formula": "RuC5H4", "face": "Ru(0001)", "about": "Part of a network of reactions for the thermal atomic layer deposition of Ru on itself. The slab was cut from the crystal at rev-vdW-DF2's lattice (a = 2.711, c = 4.276 Å), and is 6.4 Å thick, with its lowest 50% of atoms held. In rev-vdW-DF2's tests of this slab with Cl, CO and an adatom, a finer k-mesh than the energies' moved an energy of adsorption by up to 0.01 eV (0.5%), a wider cell (where the site was the same) by 0.01 eV (0.6%), and more held layers by 0.07 eV (3.3%), where the percentages are of those energies' mean size.", "method": "Plane-wave PAW DFT. rev-vdW-DF2 made the structures and vibrations, from starts that learned potentials proposed, and r²SCAN+rVV10, optB88-vdW and RPBE are single points on those structures. optB88-vdW is close kin to rev-vdW-DF2, so their agreement shows little, and RPBE has no dispersion, so it binds large fragments too weakly. A star marks what is adsorbed. Each fragment is alone in its cell on a clean face, where a film that grows is crowded and rough. Energies are electronic, with no zero-point energy unless they say so. The slab is Ru64, with its lowest 32 atoms held, in a cell of 1.02 nm² by 25 Å, with a dipole correction. Its k-mesh is 2×2 shifted for structures and 3×3 shifted for energies, which are extrapolated from a Gaussian smearing of 0.2 eV. Each energy had a search for lower electronic states. rev-vdW-DF2's also tested for a magnet, and the other methods have spin only where it found one. Free molecules and solids were relaxed in rev-vdW-DF2 too, in cells and meshes of their own, and each method has one cutoff for them and the slab. Atoms count as bonded within 1.22 times the sum of their covalent radii plus 0.1 Å, and hollows of different stacking aren't told apart. Wavenumbers are with the slab held still, so by the reduced mass the stretch of a bond to one of its atoms is too low, by up to about half where that atom is much the lighter.", "search": "The learned potential PET-MAD relaxed 64 starts, which were made by docking it at random sites. It then tried 32 changes to the lowest. Another learned potential relaxed 96 more starts. DFT relaxed 6 of the proposed structures. Its state came from none of those searches' starts, but from a second search or a saddle's descent.", "known_errors": ["Against 9 binding energies of H, O and small molecules on Ru, Rh and Ir, derived from measurements, the mean absolute error was 0.33 eV (29% of the mean size) in rev-vdW-DF2, 0.49 (43%) in r²SCAN+rVV10, 0.33 (29%) in optB88-vdW and 0.29 (25%) in RPBE. In rev-vdW-DF2, all of them were too strong. RPBE's error is mostly that of NH₃ and two alkanes, which it binds too weakly or not at all. In rev-vdW-DF2, 7 differences between them of over 0.2 eV (0.61 on average) were 25% off, and 100% had the right sign. So rev-vdW-DF2 missed our pass mark (0.2 eV and 25%, with differences under 50% off and 85% right in sign). Trends between faces are barely tested. No measured case had a halogen, a precursor or a large ligand, or was on Mo or a compound.", "In all 26 whole reactions that were checked against tabulated enthalpies (of metal halides, carbonyls and RuO₄), all four methods put the way from the gaseous precursor to the film too far uphill, by a mean 1.6 to 1.9 eV a molecule (47% to 57% of the mean size). Their spread doesn't show this error, and how it's shared among the steps is unknown.", "A random 75 early fragments were searched again, about three times as hard and from another seed. In rev-vdW-DF2 that found a state over 0.1 eV lower (3% of a mean formation energy) in 6 of them, by at most 0.8 eV. The larger ones among them had had about 50 to 65 starts on PET-MAD, where later ones have 112."], "formation_energy_eV": {"reaction": "Ru(solid) + 5 CH4(g) → Ru(cyclo[CCHCHCHCH])* + 8 H2(g)", "rev-vdW-DF2": 5.39, "r²SCAN+rVV10": 5.91, "optB88-vdW": 5.46, "RPBE": 7.2, "range": "1.81 eV, 30% of their mean size (0.52 eV without RPBE)", "signs": "agree"}, "in_rev-vdW-DF2": {"bonded": "Ru to 3 Ru; C to 1 Ru (×5)", "bonds_to_the_slab_Å": {"Ru1–Ru(s)": [2.39, 2.39, 2.56], "C2–Ru(s)": [2.09], "C3–Ru(s)": [2.37], "C5–Ru(s)": [2.27], "C7–Ru(s)": [2.27], "C9–Ru(s)": [2.36]}, "own_bonds_Å": {"Ru1–C2": 2.05, "C2–C3": 1.48, "C3–C5": 1.43, "C5–C7": 1.47, "C2–C9": 1.48, "C7–C9": 1.44}, "bader_charge_e": -0.41, "bader_charges_e": {"Ru1": 0.15, "C2": -0.3, "C3": -0.13, "C5": -0.12, "C7": -0.12, "C9": -0.13}, "work_function_eV": {"clean": 5.3, "with_it": 4.38}, "d_band_centre_of_the_bonded_atoms_when_clean_eV": -1.46, "largest_move_of_a_slab_atom_Å": 0.16, "wavenumbers_cm-1": "93 103 108 193 203 255 277 286 373 566 593 742 746 750 774 844 849 933 983 991 1034 1098 1218 1268 1307 1330 3043 3046 3091 3102", "poses_and_their_eV_above_it_on_the_structures_mesh": [["Ru to 3 Ru; C to 1 Ru (×5)", 0.0], ["Ru to 3 Ru; C to 1 Ru (×5)", 0.07], ["Ru to 3 Ru; C to 1 Ru", 0.52], ["Ru to 3 Ru; C to 3 Ru; C to 1 Ru (×2)", 0.55], ["Ru to 4 Ru; C to 3 Ru; C to 1 Ru (×2)", 0.59], ["Ru to 3 Ru; C to 1 Ru", 0.75]], "structure_Å": "Ru1 0.00 0.00 1.83; C2 -0.01 2.03 2.06; C3 1.17 2.93 2.14; H4 2.16 2.58 2.44; C5 0.73 4.29 2.25; H6 1.32 5.09 2.69; C7 -0.74 4.29 2.24; H8 -1.33 5.09 2.69; C9 -1.18 2.93 2.14; H10 -2.18 2.59 2.44; Ru(s) 1.48 -0.68 0.08; Ru(s) 0.01 1.77 -0.02; Ru(s) -1.48 -0.69 0.08; Ru(s) 1.36 4.06 0.08; Ru(s) -1.35 4.06 0.08"}, "notes_on_the_results": {"doubts": ["It has a ring that lies on the slab, and holds its Ru by only one carbon, so it's well on the way to splitting."]}, "run_times": ["a search for a fragment's poses with the learned potential PET-MAD (74 atoms): 343 s on 16 vCPUs (AMD EPYC).", "relaxations with a learned potential, and not DFT (74 atoms): 13 s on one shared H100.", "rev-vdW-DF2 relaxation of a slab, 7 runs (64 to 74 atoms): 29 to 211 s each on 16 vCPUs (AMD EPYC).", "rev-vdW-DF2 single point on a slab, with a search for lower electronic states, 3 runs (64 to 74 atoms): 18 to 319 s each on 16 vCPUs (AMD EPYC).", "r²SCAN+rVV10 single point on a slab, with a search for lower electronic states, 2 runs (64 to 74 atoms): 115 to 153 s each on 16 vCPUs (AMD EPYC).", "optB88-vdW single point on a slab, with a search for lower electronic states, 2 runs (64 to 74 atoms): 35 to 54 s each on 16 vCPUs (AMD EPYC).", "RPBE single point on a slab, with a search for lower electronic states, 2 runs (64 to 74 atoms): 31 to 46 s each on 16 vCPUs (AMD EPYC).", "rev-vdW-DF2 force constants of an adsorbate by finite differences in the DFT code, 2 runs (74 atoms): 390 to 411 s each on 16 vCPUs (AMD EPYC)."]}